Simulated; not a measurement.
{"formula": "Tl2UCl6", "space_group": "C2/m", "property": "effective masses", "method": {"name": "r²SCAN+U without spin–orbit coupling or phonons, as the bare bands' conductivity masses, averaged over each edge's carriers at 300 K", "program": "The DFT code and BoltzTraP2 26.3.1"}, "notes": ["A carrier's mass is the harmonic mean over directions.", "The distance to the next band is the least at one k-point, among the states within 0.1 eV of the edge.", "A density-of-states mass is that of one band with both spins which would hold as many carriers.", "The moments are held in their order, which a real crystal may have lost at 300 K. Another order, even of nearly the same energy, can halve or double a heavy mass.", "Values are capped at 50 mₑ. A heavier mass is only rough, and the interpolation's noise can make it far too light.", "These masses can depend strongly on the U, and with the same U two codes differed by a quarter in one of our tests. Real carriers in such a crystal may hop as small polarons, which are left out.", "In reality an actinide's 5f bands are much changed by spin–orbit coupling and by correlation, which are left out, so the figures for any edge that is made of them are only a rough guide.", "Coordinates of k are in the reciprocal axes of the conventional cell.", "The remaining notes are on the crystal's structure and ground state.", "The ground state's moments on uranium are the spins alone, without the orbital moments that spin–orbit coupling brings. The real moments on uranium, and their order, may be quite different, or they may vanish.", "In our tests on UO₂, CeO₂ and CeF₃, the gap in r²SCAN+U was about 1 to 3 eV too narrow (against the measured gaps in Chen and Kaltsoyannis, J. Phys. Chem. C 126, 11426, 2022; Lukens et al., Chemical Science, 2023; and Itoh et al., Journal of Luminescence, 2009).", "With spin–orbit coupling a gap in r²SCAN+U is usually too narrow, so it needn't be nearer the real one than the gap without.", "r²SCAN+U can choose the wrong magnetic order, or give one to a crystal that really has none."], "caution": "Some of these results are doubtful; see the notes after them.", "structure": {"cell": {"a": 12.377, "b": 7.271, "c": 6.341, "beta": 95.2}, "sites": [["Tl", "4i", 0.3219, 0, 0.7381], ["U", "2a", 0, 0, 0], ["Cl", "4i", 0.1426, 0, 0.3298], ["Cl", "8j", 0.1144, 0.2556, 0.8254]], "relaxed_in": "r²SCAN+U (U = 1 eV on uranium)", "starting_structure": "a calculated one from the Open Quantum Materials Database"}, "values": {"electron_mass_mₑ": 29, "electron_masses_by_direction_mₑ": {"along b": 16, "at 6° from the normal to the bc plane": 35, "at 6° from c": "over 50"}, "electron_density_of_states_mass_mₑ": 15, "effective_density_of_conduction_states_at_300_K_per_cm3": 1.4e+21, "conduction_bottom_at": "zone-boundary point k = (0.5, 0.5, 0)", "distance_to_the_next_conduction_band_of_its_spin_eV": 0.0, "distance_to_the_conduction_bottom_of_the_other_spin_eV": 0.88, "hole_mass_mₑ": 13, "hole_masses_by_direction_mₑ": {"along a": 8.2, "along b": 9.7, "normal to the ab plane": "over 50"}, "hole_density_of_states_mass_mₑ": 7.3, "effective_density_of_valence_states_at_300_K_per_cm3": 5e+20, "valence_top_at": "zone-boundary point k = (0, 0, 0.5)", "distance_to_the_next_valence_band_of_its_spin_eV": 0.05, "distance_to_the_valence_top_of_the_other_spin_eV": 1.44}, "ground_state": {"method": "r²SCAN+U", "program": "dft", "energy_above_hull_meV_per_atom": 10, "magnetic_order": "ferromagnetic", "kind_of_order_is_decided_in_this_method": false}, "notes_on_the_results": {"notes": ["Electrons, whose edge lies at the zone-boundary point k = (0.5, 0.5, 0): 15.6 mₑ along b, 34.6 at 6° from the normal to the bc plane and 100 at 6° from c, with a harmonic mean of 29.2. Their density-of-states mass, that of one band with both spins which would hold as many carriers as all their valleys do, is 14.8 mₑ. At the edge's own wavevector, the next band of its spin lies 0.07 eV higher. Among the states within 0.1 eV of the edge, that vertical distance falls to zero. The other spin's edge lies about 0.88 eV higher.", "Holes, whose edge lies at the zone-boundary point k = (0, 0, 0.5): 8.24 mₑ along a, 9.73 along b and 220 normal to the ab plane, with a harmonic mean of 13.1. Their density-of-states mass, that of one band with both spins which would hold as many carriers as all their valleys do, is 7.33 mₑ. At the edge's own wavevector, the next band of its spin lies 0.11 eV lower. Among the states within 0.1 eV of the edge, that vertical distance falls to about 0.05 eV. The other spin's edge lies about 1.44 eV lower.", "HSE06 puts the conduction bottom at Γ, so the electrons' masses may differ from these.", "The gap of these bands, 1.85 eV, is well under HSE06's, 3.19, so their edges may be other states than the real ones, or have other shapes.", "The remaining notes are on the crystal's structure and ground state.", "The crystal's relaxation moved far from the starting structure.", "Started from a learned potential's guess instead, DFT relaxes the crystal into another form, with space group C2/m and 31.62 Å³ per atom, which is 3 meV per atom lower.", "The crystal lies 10 meV per atom above another structure of this formula, one from Alexandria in space group P2_1/c.", "The magnetic order is undecided, since the lowest states are too close to rank with confidence."], "on_the_method": {"known_error": "We have no test on magnets or on bands as narrow as its electrons' and holes', whose masses depend strongly on the functional and the U, and whose real carriers often hop as small polarons."}}, "run_times": {"this_property": ["r²SCAN+U single point with band energies, 5 runs (9 atoms, 144 k-points, spin-polarised): from 15 s (bands at 2 k-points) to 68 s (bands at 320 k-points) on 16 vCPUs (Intel Xeon), summing to 3.2 min.", "BoltzTraP2, band interpolation and Boltzmann transport (9 atoms, 5 bands, 189 irreducible k-points): 5 s on 4 vCPUs (AMD EPYC).", "Together these used 52 vCPU-minutes."]}}